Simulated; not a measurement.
{"material": "VPt₂ on α-Ga₂O₃(0001)", "family": "contacts to zinc oxide and gallium oxide", "design": {"semiconductor": "alpha-Ga2O3", "face": "(0001)", "contact": "VPt2"}, "name": "VPt₂ on α-Ga₂O₃(0001)", "semiconductor": "alpha-Ga2O3", "semiconductor_face": "(0001)", "contact": "VPt2", "contact_structure": "relaxed from COD 1538092", "contact_space_group": "Immm", "spin": "none, so any magnetic order is left out", "terminating_element": null, "segregated_element": null, "method": "Periodic cells of alternating semiconductor and contact, each with two interfaces and its own orientation of the contact, which takes the strain. The learned potential PET-MAD chose each cell's endings and arrangement. Our DFT code then relaxed all but the semiconductor's middle in r²SCAN (PAW, 480 eV). A barrier joins r²SCAN's Fermi level to the bulk's HSE06 band edges through the electrostatic potential in that middle, with spin–orbit coupling in the valence edge. It and the interface energy are means of the cell's two interfaces. The interface energy is against the bulk semiconductor and the strained contact, whose strain energy is the learned potential's, at the chemical potentials given, which are in the middle of any range that is left free, and against the pure element for any added atoms. That with no reservoir has each cell at the potentials that favour it least, of those that the two crystals allow. A relaxation has settled once its forces are under 0.12 eV/Å and the next step promises under 0.03 eV, or once they are under 0.35 eV/Å and two steps have gained under 0.03 eV.", "check_against_measurements": {"summary": "This method failed its comparison with measurements on such contacts. Against published electron barriers of 28 contacts on ZnO and β-Ga₂O₃, it was 0.57 eV off (root mean square), and 0.28 eV too low on average. The difference between two contacts was 0.75 eV off, which is worse than the 0.25 eV of predicting none, as it makes barriers vary with the metal far more than measured ones do. Compounds and interface energies are unchecked. That comparison came before the search was made to favour stoichiometric faces, and a rerun of most of its cases was still worse than predicting none. The calculated gaps of ZnO and β-Ga₂O₃ are only 2.50 and 4.19 eV, against a measured 3.35 (as quoted in Allen's thesis, University of Canterbury, 2008) and 4.88 (as quoted by Mock et al., Physical Review B 96, 245205, 2017), so hole barriers are probably too low. So these values are this method's, and aren't known to be a real contact's.", "properties": {}}, "notes": ["every interface is clean and at 0 K; the search lets the outer 3 to 4 Å of each crystal mix, which for a reactive metal can take up most or all of the contact, as that may be only 11 Å thick", "the search is short and can miss the lowest arrangement, and the barriers have no image lowering or band bending", "the k-mesh is shifted to leave out the zone's centre, so states at a band's very edge aren't sampled; a negative barrier means that the Fermi level lies in the band, and its size is rough", "VASP supplied the band edges' small steps from the k-mesh to the true extrema, and the spin–orbit shift", "in choosing the cells, any more or less O than a stoichiometric face has was priced at whichever end of the semiconductor's range of chemical potentials favours it least"], "caution": "Some of these results are doubtful; see the notes after them.", "electron_barrier_eV": 0.91, "hole_barrier_eV": 3.72, "hse06_band_gap_eV": 4.62, "interface_energy_J_per_m2": 1.76, "interface_energy_with_no_reservoir_J_per_m2": 2.12, "values_are": "means over the cells", "cells_without_a_result": 0, "barrier_standard_error_eV": 0.18, "barrier_standard_error_is": "from the difference between a cell's two interfaces", "chemical_potentials_against_the_elements_eV": {"Ga": -2.59, "O": -1.72, "V": -0.9, "Pt": -0.45}, "cells": [{"contact_face": "(110)", "contact_strains_percent": [6.7, 3.2], "area_angstrom2": 43.0, "formula": "Ga40O60Pt28V17", "electron_barrier_eV": 1.1, "hole_barrier_eV": 3.52, "interface_energy_J_per_m2": 1.64, "rough_electron_barriers_at_the_semiconductors_upper_and_lower_faces_from_the_field_in_its_middle_eV": [0.87, 1.33], "k_mesh": [6, 4, 1], "largest_force_eV_per_angstrom": 0.125, "relaxation_settled": true, "thickest_mixed_layer_angstrom": 0.0, "contact_atoms": 45, "contact_atoms_over_3.6_angstrom_from_the_semiconductors": 30, "structure_from_the_learned_potential": {"lattice_angstrom": [[4.984, 0.0, 0.0], [0.0, 8.633, 0.0], [0.406, 2.598, 39.148]], "species": ["V", "Pt", "Pt", "Pt", "V", "Pt", "V", "Pt", "Pt", "Pt", "Pt", "V", "V", "Ga", "Ga", "O", "O", "O", "O", "O", "O", "Ga", "Ga", "Ga", "Ga", "O", "O", "O", "O", "O", "O", "Ga", "Ga", "Ga", "Ga", "O", "O", "O", "O", "O", "O", "Ga", "Ga", "Ga", "Ga", "O", "O", "O", "O", "O", "O", "Ga", "Ga", "Ga", "Ga", "O", "O", "O", "O", "O", "O", "Ga", "Ga", "Ga", "Ga", "O", "O", "O", "O", "O", "O", "Ga", "Ga", "Ga", "Ga", "O", "O", "O", "O", "O", "O", "Ga", "Ga", "Ga", "Ga", "O", "O", "O", "O", "O", "O", "Ga", "Ga", "Ga", "Ga", "O", "O", "O", "O", "O", "O", "Ga", "Ga", "Ga", "Ga", "O", "O", "O", "O", "O", "O", "Ga", "Ga", "V", "V", "Pt", "Pt", "Pt", "Pt", "V", "V", "Pt", "Pt", "Pt", "Pt", "V", "V", "V", "V", "Pt", "Pt", "Pt", "Pt", "V", "V", "Pt", "Pt", "Pt", "Pt", "V", "V", "Pt", "Pt", "Pt", "Pt"], "cartesian_positions_angstrom": [[4.706, 0.076, -16.321], [2.159, 1.416, -16.331], [4.705, 5.726, -16.289], [4.624, 3.017, -16.326], [2.057, 4.298, -16.26], [2.221, 7.346, -16.198], [0.469, 4.299, -14.238], [0.408, 1.494, -14.213], [2.999, 5.609, -14.172], [2.872, 2.915, -14.166], [0.328, 7.271, -14.118], [2.967, 0.228, -14.113], [2.318, 7.156, -12.485], [0.067, 0.204, -12.094], [2.512, 4.308, -11.998], [3.157, 0.151, -11.838], [0.72, 4.41, -11.428], [0.798, 1.596, -11.168], [3.395, 2.941, -11.165], [3.213, 6.065, -11.117], [0.965, 7.339, -11.122], [-0.002, 5.802, -10.371], [2.48, 1.5, -10.381], [-0.013, 2.936, -10.027], [2.47, 7.135, -9.551], [3.992, 1.438, -9.067], [4.225, 4.483, -9.031], [4.252, 7.135, -8.994], [1.673, 2.778, -8.992], [1.767, 0.133, -8.996], [1.477, 5.715, -8.946], [2.506, 4.266, -8.146], [-0.004, 0.066, -8.139], [2.497, 1.453, -7.562], [0.005, 5.74, -7.508], [3.241, 5.64, -6.765], [3.265, 3.007, -6.762], [3.471, 8.643, -6.751], [0.757, 1.314, -6.76], [0.77, 7.331, -6.758], [0.986, 4.308, -6.722], [0.004, 2.875, -5.894], [2.494, 7.203, -5.888], [4.987, -0.002, -5.301], [2.485, 4.321, -5.296], [1.74, 8.509, -4.503], [4.225, 1.57, -4.508], [1.518, 2.871, -4.5], [4.225, 4.194, -4.506], [1.733, 5.89, -4.499], [4.009, 7.19, -4.507], [2.492, 1.439, -3.657], [0.0, 5.755, -3.657], [0.0, 2.878, -3.064], [2.492, 7.194, -3.064], [0.757, 4.445, -2.24], [3.249, 2.75, -2.24], [0.979, 1.439, -2.24], [3.249, 0.128, -2.24], [0.757, 7.066, -2.24], [3.471, 5.755, -2.24], [2.492, 4.316, -1.417], [0.0, 0.0, -1.417], [2.492, 1.439, -0.823], [0.0, 5.755, -0.823], [4.228, 1.311, 0.0], [1.736, 3.006, 0.0], [4.005, 4.316, 0.0], [1.736, 5.627, 0.0], [4.228, 7.322, 0.0], [1.513, 8.633, 0.0], [0.0, 2.878, 0.823], [2.492, 7.194, 0.823], [2.492, 4.316, 1.417], [4.984, 8.633, 1.417], [3.249, 5.884, 2.24], [0.757, 4.188, 2.24], [3.471, 2.878, 2.24], [0.757, 1.567, 2.24], [3.249, 8.505, 2.24], [0.979, 7.194, 2.24], [0.0, 5.755, 3.064], [2.492, 1.439, 3.064], [0.0, 2.878, 3.657], [2.492, 7.194, 3.657], [1.73, 2.749, 4.513], [4.232, 4.442, 4.506], [1.514, 5.761, 4.509], [4.222, 7.065, 4.512], [1.74, 0.126, 4.506], [4.006, 1.445, 4.509], [2.494, 4.319, 5.296], [4.986, 8.635, 5.296], [-0.002, 5.758, 5.897], [2.49, 1.441, 5.897], [0.752, 7.322, 6.76], [3.244, 3.005, 6.76], [0.754, 1.294, 6.75], [3.462, 8.64, 6.753], [0.97, 4.324, 6.753], [3.246, 5.61, 6.751], [2.498, 7.184, 7.523], [0.006, 2.867, 7.523], [2.462, 4.316, 8.144], [4.954, 8.632, 8.144], [1.48, 2.886, 8.975], [3.972, 7.203, 8.975], [1.704, 5.887, 8.994], [4.196, 1.57, 8.994], [1.7, 8.533, 9.025], [4.192, 4.216, 9.024], [4.945, 5.829, 9.919], [2.452, 1.513, 9.92], [2.306, 7.241, 10.376], [4.798, 2.924, 10.375], [1.011, 1.233, 12.023], [3.502, 5.548, 12.022], [3.551, 8.394, 12.131], [1.056, 4.079, 12.129], [3.43, 2.62, 12.278], [0.938, 6.933, 12.279], [4.379, 1.283, 14.311], [1.89, 5.593, 14.314], [4.344, 4.035, 14.306], [1.851, 8.347, 14.302], [4.296, 6.932, 14.301], [1.803, 2.622, 14.301], [2.682, 6.972, 16.434], [0.199, 2.655, 16.43], [2.677, 4.001, 16.44], [0.175, 8.317, 16.428], [2.666, 1.278, 16.44], [0.185, 5.594, 16.448], [0.982, 6.981, 18.573], [3.458, 2.636, 18.583], [0.99, 3.996, 18.578], [3.479, 8.34, 18.57], [0.964, 1.262, 18.579], [3.47, 5.598, 18.579], [4.23, 6.978, 20.708], [1.759, 2.61, 20.742], [4.27, 4.001, 20.7], [1.814, 8.352, 20.731], [4.267, 1.267, 20.741], [1.757, 5.609, 20.692]]}, "structure_relaxed_in_r2scan": {"lattice_angstrom": [[4.984, 0.0, 0.0], [0.0, 8.633, 0.0], [0.322, 2.601, 39.089]], "species": ["V", "Pt", "Pt", "Pt", "V", "Pt", "V", "Pt", "Pt", "Pt", "Pt", "V", "V", "Ga", "Ga", "O", "O", "O", "O", "O", "O", "Ga", "Ga", "Ga", "Ga", "O", "O", "O", "O", "O", "O", "Ga", "Ga", "Ga", "Ga", "O", "O", "O", "O", "O", "O", "Ga", "Ga", "Ga", "Ga", "O", "O", "O", "O", "O", "O", "Ga", "Ga", "Ga", "Ga", "O", "O", "O", "O", "O", "O", "Ga", "Ga", "Ga", "Ga", "O", "O", "O", "O", "O", "O", "Ga", "Ga", "Ga", "Ga", "O", "O", "O", "O", "O", "O", "Ga", "Ga", "Ga", "Ga", "O", "O", "O", "O", "O", "O", "Ga", "Ga", "Ga", "Ga", "O", "O", "O", "O", "O", "O", "Ga", "Ga", "Ga", "Ga", "O", "O", "O", "O", "O", "O", "Ga", "Ga", "V", "V", "Pt", "Pt", "Pt", "Pt", "V", "V", "Pt", "Pt", "Pt", "Pt", "V", "V", "V", "V", "Pt", "Pt", "Pt", "Pt", "V", "V", "Pt", "Pt", "Pt", "Pt", "V", "V", "Pt", "Pt", "Pt", "Pt"], "cartesian_positions_angstrom": [[4.759, 0.022, -16.293], [2.191, 1.368, -16.333], [4.742, 5.656, -16.276], [4.687, 2.943, -16.312], [2.094, 4.243, -16.195], [2.241, 7.278, -16.18], [0.53, 4.239, -14.225], [0.472, 1.437, -14.173], [3.071, 5.551, -14.15], [2.928, 2.831, -14.129], [0.317, 7.219, -14.099], [3.057, 0.165, -14.2], [2.325, 7.153, -12.524], [0.049, 0.175, -12.044], [2.506, 4.298, -11.979], [3.188, 0.045, -11.602], [0.737, 4.354, -11.318], [0.8, 1.556, -11.111], [3.389, 2.925, -11.135], [3.211, 6.004, -11.116], [0.977, 7.303, -11.111], [-0.012, 5.797, -10.363], [2.494, 1.472, -10.363], [0.004, 2.937, -10.029], [2.464, 7.146, -9.631], [3.989, 1.45, -9.012], [4.227, 4.48, -8.994], [4.234, 7.125, -8.972], [1.682, 2.769, -8.953], [1.766, 0.115, -8.95], [1.486, 5.736, -8.917], [2.504, 4.278, -8.154], [-0.003, 0.059, -8.145], [2.497, 1.457, -7.563], [0.002, 5.738, -7.519], [3.246, 5.639, -6.728], [3.252, 3.011, -6.725], [3.469, 8.646, -6.722], [0.76, 1.308, -6.727], [0.752, 7.324, -6.724], [0.984, 4.313, -6.696], [0.001, 2.876, -5.9], [2.488, 7.204, -5.896], [4.982, -0.004, -5.31], [2.488, 4.322, -5.306], [1.734, 8.508, -4.48], [4.229, 1.567, -4.482], [1.515, 2.876, -4.48], [4.224, 4.19, -4.479], [1.736, 5.889, -4.476], [4.003, 7.194, -4.481], [2.492, 1.439, -3.657], [0.0, 5.755, -3.657], [0.0, 2.878, -3.064], [2.492, 7.194, -3.064], [0.757, 4.445, -2.24], [3.249, 2.75, -2.24], [0.979, 1.439, -2.24], [3.249, 0.128, -2.24], [0.757, 7.066, -2.24], [3.471, 5.755, -2.24], [2.492, 4.316, -1.417], [0.0, 0.0, -1.417], [2.492, 1.439, -0.823], [0.0, 5.755, -0.823], [4.228, 1.311, 0.0], [1.736, 3.006, 0.0], [4.005, 4.316, 0.0], [1.736, 5.627, 0.0], [4.228, 7.322, 0.0], [1.513, 8.633, 0.0], [0.0, 2.878, 0.823], [2.492, 7.194, 0.823], [2.492, 4.316, 1.417], [4.984, 8.633, 1.417], [3.249, 5.884, 2.24], [0.757, 4.188, 2.24], [3.471, 2.878, 2.24], [0.757, 1.567, 2.24], [3.249, 8.505, 2.24], [0.979, 7.194, 2.24], [0.0, 5.755, 3.064], [2.492, 1.439, 3.064], [0.0, 2.878, 3.657], [2.492, 7.194, 3.657], [1.737, 2.752, 4.488], [4.228, 4.448, 4.478], [1.512, 5.758, 4.483], [4.229, 7.069, 4.488], [1.737, 0.131, 4.479], [4.004, 1.441, 4.482], [2.495, 4.321, 5.3], [4.988, 8.638, 5.3], [-0.002, 5.763, 5.901], [2.491, 1.446, 5.901], [0.762, 7.328, 6.731], [3.254, 3.013, 6.73], [0.75, 1.298, 6.722], [3.459, 8.638, 6.721], [0.967, 4.323, 6.721], [3.242, 5.614, 6.722], [2.502, 7.186, 7.545], [0.01, 2.87, 7.544], [2.455, 4.318, 8.138], [4.946, 8.634, 8.138], [1.472, 2.89, 8.925], [3.963, 7.206, 8.928], [1.692, 5.888, 8.966], [4.184, 1.57, 8.965], [1.688, 8.527, 9.011], [4.18, 4.209, 9.01], [4.894, 5.841, 9.903], [2.399, 1.526, 9.902], [2.191, 7.208, 10.395], [4.681, 2.888, 10.394], [1.003, 1.144, 11.978], [3.491, 5.455, 11.974], [3.575, 8.32, 12.115], [1.079, 4.008, 12.106], [3.42, 2.547, 12.235], [0.932, 6.857, 12.234], [4.329, 1.233, 14.281], [1.838, 5.533, 14.287], [4.284, 3.99, 14.261], [1.784, 8.292, 14.254], [4.207, 6.86, 14.296], [1.709, 2.563, 14.3], [2.66, 6.928, 16.396], [0.176, 2.61, 16.396], [2.637, 3.939, 16.408], [0.125, 8.254, 16.383], [2.62, 1.213, 16.393], [0.142, 5.529, 16.418], [0.965, 6.939, 18.527], [3.439, 2.565, 18.532], [0.972, 3.93, 18.544], [3.454, 8.295, 18.529], [0.929, 1.194, 18.533], [3.435, 5.551, 18.544], [4.21, 6.923, 20.67], [1.719, 2.531, 20.711], [4.246, 3.941, 20.651], [1.798, 8.318, 20.695], [4.244, 1.206, 20.704], [1.722, 5.578, 20.646]]}}, {"contact_face": "(112)", "contact_strains_percent": [4.1, -6.5], "area_angstrom2": 64.5, "formula": "Ga60O90Pt36V20", "electron_barrier_eV": 0.67, "hole_barrier_eV": 3.95, "interface_energy_J_per_m2": 1.76, "rough_electron_barriers_at_the_semiconductors_upper_and_lower_faces_from_the_field_in_its_middle_eV": [1.06, 0.28], "k_mesh": [6, 2, 1], "largest_force_eV_per_angstrom": 0.09, "relaxation_settled": true, "thickest_mixed_layer_angstrom": 1.8, "contact_atoms": 56, "contact_atoms_over_3.6_angstrom_from_the_semiconductors": 35, "structure_from_the_learned_potential": {"lattice_angstrom": [[4.984, 0.0, 0.0], [-2.492, 12.95, 0.0], [1.941, -5.707, 36.497]], "species": ["Pt", "Pt", "Pt", "V", "V", "V", "Pt", "Pt", "Pt", "Pt", "Pt", "Pt", "V", "V", "Ga", "V", "Ga", "Ga", "O", "O", "O", "O", "O", "O", "O", "O", "O", "Ga", "Ga", "Ga", "Ga", "Ga", "Ga", "O", "O", "O", "O", "O", "O", "O", "O", "O", "Ga", "Ga", "Ga", "Ga", "Ga", "Ga", "O", "O", "O", "O", "O", "O", "O", "O", "O", "Ga", "Ga", "Ga", "Ga", "Ga", "Ga", "O", "O", "O", "O", "O", "O", "O", "O", "O", "Ga", "Ga", "Ga", "Ga", "Ga", "Ga", "O", "O", "O", "O", "O", "O", "O", "O", "O", "Ga", "Ga", "Ga", "Ga", "Ga", "Ga", "O", "O", "O", "O", "O", "O", "O", "O", "O", "Ga", "Ga", "Ga", "Ga", "Ga", "Ga", "O", "O", "O", "O", "O", "O", "O", "O", "O", "Ga", "Ga", "Ga", "Ga", "Ga", "Ga", "O", "O", "O", "O", "O", "O", "O", "O", "O", "Ga", "Ga", "Ga", "Ga", "Ga", "Ga", "O", "O", "O", "O", "O", "O", "O", "O", "O", "Ga", "Ga", "Ga", "Ga", "Ga", "Ga", "O", "O", "O", "O", "O", "O", "O", "O", "O", "Ga", "V", "Ga", "V", "Ga", "Pt", "Pt", "Pt", "Pt", "Pt", "Pt", "V", "V", "V", "Pt", "Pt", "Pt", "Pt", "Pt", "Pt", "V", "V", "V", "Pt", "Pt", "Pt", "Pt", "Pt", "Pt", "V", "V", "V", "Pt", "Pt", "Pt", "Pt", "Pt", "Pt", "V", "V", "V", "Pt", "Pt", "Pt"], "cartesian_positions_angstrom": [[-0.78, 5.2, -13.95], [3.321, 0.937, -13.62], [0.133, 9.511, -13.599], [2.536, 3.268, -13.171], [-1.417, 7.484, -13.183], [-0.781, 11.853, -12.992], [2.752, 9.744, -12.412], [0.965, 1.248, -12.185], [0.184, 3.839, -11.942], [1.01, 7.624, -11.855], [2.659, 5.508, -11.793], [1.586, 12.144, -11.724], [2.653, 0.7, -10.556], [0.032, 5.762, -10.52], [1.354, 9.978, -10.381], [-1.098, 11.554, -10.337], [2.464, 7.128, -9.803], [0.061, 2.815, -9.763], [-0.369, 10.023, -9.548], [3.989, 1.331, -9.104], [1.646, 0.056, -9.104], [-0.776, 7.069, -9.07], [2.264, 11.214, -8.99], [-0.778, 4.427, -8.967], [1.43, 5.714, -8.96], [1.784, 8.695, -8.94], [1.741, 2.716, -8.932], [-0.01, 8.594, -8.173], [2.476, 4.292, -8.159], [2.44, 12.913, -8.098], [2.464, 1.481, -7.599], [-0.018, 5.706, -7.553], [2.438, 10.072, -7.48], [0.921, 12.933, -6.843], [-1.509, 8.651, -6.834], [0.697, 9.963, -6.798], [0.733, 1.28, -6.774], [3.224, 5.639, -6.769], [3.266, 2.992, -6.753], [0.731, 7.316, -6.762], [0.981, 4.299, -6.717], [-1.746, 11.634, -6.684], [2.476, 7.185, -5.908], [-0.008, 11.524, -5.893], [-0.005, 2.864, -5.892], [2.483, 4.312, -5.302], [-0.003, 8.629, -5.307], [5.002, -0.006, -5.276], [-0.763, 4.189, -4.505], [1.729, 5.892, -4.507], [-0.988, 7.195, -4.527], [1.747, 8.523, -4.548], [-0.762, 10.191, -4.513], [1.506, 11.504, -4.525], [-0.74, 12.824, -4.5], [4.22, 1.553, -4.52], [1.509, 2.86, -4.511], [0.0, 5.755, -3.657], [2.492, 10.072, -3.657], [2.492, 1.439, -3.657], [2.492, 7.194, -3.064], [0.0, 11.511, -3.064], [0.0, 2.878, -3.064], [3.249, 8.761, -2.24], [0.757, 7.066, -2.24], [3.471, 5.755, -2.24], [3.249, 0.128, -2.24], [-1.736, 11.382, -2.24], [0.979, 10.072, -2.24], [0.757, 4.445, -2.24], [3.249, 2.75, -2.24], [0.979, 1.439, -2.24], [0.0, 8.633, -1.417], [0.0, 0.0, -1.417], [2.492, 4.316, -1.417], [0.0, 5.755, -0.823], [2.492, 10.072, -0.823], [2.492, 1.439, -0.823], [1.736, 5.627, 0.0], [-0.757, 7.322, 0.0], [1.513, 8.633, 0.0], [-0.757, 9.944, 0.0], [1.736, 11.639, 0.0], [-0.979, 12.95, 0.0], [4.228, 1.311, 0.0], [1.736, 3.006, 0.0], [4.005, 4.316, 0.0], [2.492, 7.194, 0.823], [0.0, 11.511, 0.823], [0.0, 2.878, 0.823], [0.0, 8.633, 1.417], [2.492, 12.95, 1.417], [2.492, 4.316, 1.417], [0.757, 10.2, 2.24], [3.249, 8.505, 2.24], [0.979, 7.194, 2.24], [0.757, 1.567, 2.24], [0.757, 12.821, 2.24], [-1.513, 11.511, 2.24], [3.249, 5.884, 2.24], [0.757, 4.188, 2.24], [3.471, 2.878, 2.24], [2.492, 10.072, 3.064], [2.492, 1.439, 3.064], [0.0, 5.755, 3.064], [2.492, 7.194, 3.657], [0.0, 11.511, 3.657], [0.0, 2.878, 3.657], [-0.764, 7.061, 4.496], [1.737, 8.762, 4.499], [-0.979, 10.078, 4.498], [1.734, 11.386, 4.509], [1.742, 0.125, 4.505], [4.008, 1.446, 4.508], [1.734, 2.747, 4.502], [-0.755, 4.438, 4.504], [1.511, 5.756, 4.498], [-0.004, 8.628, 5.281], [2.498, 12.958, 5.304], [2.489, 4.317, 5.296], [2.488, 10.083, 5.893], [2.496, 1.441, 5.899], [-0.002, 5.741, 5.894], [0.745, 7.314, 6.733], [3.246, 5.62, 6.737], [-1.522, 8.649, 6.735], [0.749, 9.948, 6.743], [3.482, 0.006, 6.756], [0.774, 1.305, 6.755], [-1.733, 11.643, 6.763], [0.979, 4.303, 6.757], [3.245, 2.999, 6.768], [0.01, 11.522, 7.52], [2.481, 7.2, 7.509], [0.003, 2.857, 7.559], [-0.022, 8.66, 8.11], [2.499, 4.296, 8.13], [-2.48, 12.942, 8.158], [-1.007, 7.206, 8.931], [-0.73, 4.207, 8.986], [1.676, 8.495, 8.988], [1.53, 11.465, 9.001], [4.256, 1.567, 8.989], [1.752, 5.847, 8.995], [-0.803, 10.208, 9.027], [-0.744, 12.876, 9.034], [1.512, 2.886, 9.066], [-0.008, 5.798, 9.717], [2.549, 1.496, 9.884], [2.442, 10.007, 9.905], [-0.025, 11.496, 10.298], [2.493, 7.143, 10.343], [0.016, 2.947, 10.413], [3.339, 0.066, 11.117], [0.748, 7.007, 11.131], [3.166, 8.706, 11.16], [3.288, 2.762, 11.164], [3.565, 5.745, 11.202], [0.892, 10.131, 11.324], [-1.716, 11.554, 11.279], [0.821, 1.425, 11.391], [0.823, 4.401, 11.433], [-0.114, 8.599, 11.816], [4.913, 0.022, 11.844], [2.604, 4.225, 12.057], [0.001, 5.803, 12.719], [1.528, 10.176, 13.455], [2.425, 6.155, 13.972], [1.542, 12.638, 14.026], [0.246, 7.933, 14.093], [4.053, 4.089, 14.17], [-0.968, 10.35, 14.582], [2.505, 1.808, 14.783], [1.581, 4.138, 15.445], [2.6, 8.304, 15.483], [-1.45, 12.707, 15.473], [0.055, 2.119, 15.738], [1.69, 10.676, 16.021], [0.941, 6.404, 16.189], [3.262, 0.132, 16.757], [-0.157, 8.744, 16.752], [4.029, 4.472, 16.799], [-0.899, 11.063, 17.327], [3.248, 6.72, 17.502], [2.379, 2.448, 17.361], [0.799, 0.472, 17.932], [2.448, 9.062, 18.042], [1.623, 4.727, 18.092], [1.442, 11.438, 18.765], [0.609, 7.114, 18.839], [-0.26, 2.793, 18.727], [-0.181, 9.439, 19.352], [-1.0, 5.103, 19.486], [3.113, 0.812, 19.35], [-0.988, 11.736, 19.934], [3.189, 7.45, 20.08], [2.344, 3.108, 20.054], [2.134, 9.79, 20.792], [1.362, 5.474, 20.86], [0.465, 1.175, 20.685], [0.538, 7.784, 21.457], [-0.263, 3.492, 21.356], [1.315, 12.117, 21.343], [-0.282, 10.042, 21.997], [-1.078, 5.797, 22.083], [3.076, 1.429, 22.011]]}, "structure_relaxed_in_r2scan": {"lattice_angstrom": [[4.984, 0.0, 0.0], [-2.492, 12.95, 0.0], [1.93, -5.682, 36.431]], "species": ["Pt", "Pt", "Pt", "V", "V", "V", "Pt", "Pt", "Pt", "Pt", "Pt", "Pt", "V", "V", "Ga", "V", "Ga", "Ga", "O", "O", "O", "O", "O", "O", "O", "O", "O", "Ga", "Ga", "Ga", "Ga", "Ga", "Ga", "O", "O", "O", "O", "O", "O", "O", "O", "O", "Ga", "Ga", "Ga", "Ga", "Ga", "Ga", "O", "O", "O", "O", "O", "O", "O", "O", "O", "Ga", "Ga", "Ga", "Ga", "Ga", "Ga", "O", "O", "O", "O", "O", "O", "O", "O", "O", "Ga", "Ga", "Ga", "Ga", "Ga", "Ga", "O", "O", "O", "O", "O", "O", "O", "O", "O", "Ga", "Ga", "Ga", "Ga", "Ga", "Ga", "O", "O", "O", "O", "O", "O", "O", "O", "O", "Ga", "Ga", "Ga", "Ga", "Ga", "Ga", "O", "O", "O", "O", "O", "O", "O", "O", "O", "Ga", "Ga", "Ga", "Ga", "Ga", "Ga", "O", "O", "O", "O", "O", "O", "O", "O", "O", "Ga", "Ga", "Ga", "Ga", "Ga", "Ga", "O", "O", "O", "O", "O", "O", "O", "O", "O", "Ga", "Ga", "Ga", "Ga", "Ga", "Ga", "O", "O", "O", "O", "O", "O", "O", "O", "O", "Ga", "V", "Ga", "V", "Ga", "Pt", "Pt", "Pt", "Pt", "Pt", "Pt", "V", "V", "V", "Pt", "Pt", "Pt", "Pt", "Pt", "Pt", "V", "V", "V", "Pt", "Pt", "Pt", "Pt", "Pt", "Pt", "V", "V", "V", "Pt", "Pt", "Pt", "Pt", "Pt", "Pt", "V", "V", "V", "Pt", "Pt", "Pt"], "cartesian_positions_angstrom": [[-0.775, 5.183, -13.897], [3.31, 0.914, -13.515], [0.157, 9.54, -13.564], [2.55, 3.266, -13.116], [-1.306, 7.467, -13.097], [-0.789, 11.819, -12.785], [2.733, 9.711, -12.426], [0.935, 1.29, -12.145], [0.292, 3.922, -11.928], [1.011, 7.643, -11.794], [2.67, 5.535, -11.732], [1.65, 12.104, -11.676], [2.658, 0.69, -10.586], [0.135, 5.768, -10.46], [1.288, 9.932, -10.407], [-1.109, 11.526, -10.272], [2.508, 7.15, -9.772], [0.058, 2.814, -9.781], [-0.388, 9.986, -9.473], [3.974, 1.35, -9.064], [1.657, 0.059, -9.093], [-0.764, 7.059, -8.978], [2.246, 11.235, -8.951], [-0.788, 4.418, -8.924], [1.441, 5.722, -8.904], [1.804, 8.703, -8.882], [1.716, 2.729, -8.888], [0.005, 8.595, -8.142], [2.474, 4.282, -8.14], [2.438, 12.924, -8.095], [2.467, 1.474, -7.62], [-0.031, 5.706, -7.536], [2.444, 10.071, -7.481], [0.928, 12.938, -6.802], [-1.504, 8.659, -6.772], [0.714, 9.96, -6.745], [0.737, 1.274, -6.746], [3.225, 5.632, -6.714], [3.252, 2.982, -6.71], [0.73, 7.313, -6.709], [0.972, 4.304, -6.676], [-1.743, 11.627, -6.641], [2.477, 7.188, -5.901], [-0.005, 11.526, -5.889], [-0.007, 2.857, -5.899], [2.483, 4.309, -5.3], [-0.004, 8.633, -5.3], [5.002, -0.007, -5.285], [-0.766, 4.185, -4.473], [1.734, 5.889, -4.473], [-0.988, 7.201, -4.492], [1.743, 8.517, -4.51], [-0.756, 10.191, -4.474], [1.505, 11.512, -4.491], [-0.745, 12.823, -4.471], [4.226, 1.549, -4.492], [1.506, 2.863, -4.48], [0.0, 5.755, -3.657], [2.492, 10.072, -3.657], [2.492, 1.439, -3.657], [2.492, 7.194, -3.064], [0.0, 11.511, -3.064], [0.0, 2.878, -3.064], [3.249, 8.761, -2.24], [0.757, 7.066, -2.24], [3.471, 5.755, -2.24], [3.249, 0.128, -2.24], [-1.736, 11.382, -2.24], [0.979, 10.072, -2.24], [0.757, 4.445, -2.24], [3.249, 2.75, -2.24], [0.979, 1.439, -2.24], [0.0, 8.633, -1.417], [0.0, 0.0, -1.417], [2.492, 4.316, -1.417], [0.0, 5.755, -0.823], [2.492, 10.072, -0.823], [2.492, 1.439, -0.823], [1.736, 5.627, 0.0], [-0.757, 7.322, 0.0], [1.513, 8.633, 0.0], [-0.757, 9.944, 0.0], [1.736, 11.639, 0.0], [-0.979, 12.95, 0.0], [4.228, 1.311, 0.0], [1.736, 3.006, 0.0], [4.005, 4.316, 0.0], [2.492, 7.194, 0.823], [0.0, 11.511, 0.823], [0.0, 2.878, 0.823], [0.0, 8.633, 1.417], [2.492, 12.95, 1.417], [2.492, 4.316, 1.417], [0.757, 10.2, 2.24], [3.249, 8.505, 2.24], [0.979, 7.194, 2.24], [0.757, 1.567, 2.24], [0.757, 12.821, 2.24], [-1.513, 11.511, 2.24], [3.249, 5.884, 2.24], [0.757, 4.188, 2.24], [3.471, 2.878, 2.24], [2.492, 10.072, 3.064], [2.492, 1.439, 3.064], [0.0, 5.755, 3.064], [2.492, 7.194, 3.657], [0.0, 11.511, 3.657], [0.0, 2.878, 3.657], [-0.761, 7.062, 4.466], [1.732, 8.763, 4.469], [-0.982, 10.072, 4.469], [1.736, 11.387, 4.476], [1.735, 0.13, 4.474], [4.004, 1.442, 4.479], [1.737, 2.749, 4.476], [-0.761, 4.44, 4.476], [1.509, 5.75, 4.47], [-0.005, 8.626, 5.289], [2.493, 12.957, 5.306], [2.486, 4.317, 5.307], [2.485, 10.078, 5.894], [2.489, 1.443, 5.901], [-0.007, 5.74, 5.896], [0.747, 7.311, 6.692], [3.235, 5.621, 6.701], [-1.524, 8.635, 6.696], [0.74, 9.944, 6.697], [3.467, 0.0, 6.712], [0.758, 1.311, 6.719], [-1.737, 11.651, 6.712], [0.975, 4.301, 6.725], [3.244, 3.002, 6.738], [-0.001, 11.515, 7.508], [2.474, 7.197, 7.518], [-0.001, 2.86, 7.567], [-0.034, 8.651, 8.117], [2.498, 4.292, 8.139], [-2.497, 12.943, 8.151], [-0.994, 7.18, 8.897], [-0.734, 4.211, 8.956], [1.683, 8.49, 8.928], [1.514, 11.468, 8.935], [4.222, 1.562, 8.954], [1.754, 5.849, 8.96], [-0.83, 10.219, 8.944], [-0.755, 12.877, 8.985], [1.493, 2.879, 9.017], [0.012, 5.785, 9.751], [2.513, 1.489, 9.885], [2.419, 10.006, 9.898], [-0.046, 11.477, 10.26], [2.503, 7.15, 10.339], [-0.01, 2.942, 10.409], [3.316, 0.045, 11.097], [0.768, 7.023, 11.112], [3.208, 8.712, 11.093], [3.253, 2.774, 11.123], [3.565, 5.751, 11.187], [0.876, 10.106, 11.187], [-1.735, 11.539, 11.209], [0.816, 1.413, 11.324], [0.803, 4.408, 11.366], [-0.092, 8.625, 11.833], [4.894, -0.0, 11.792], [2.559, 4.211, 12.088], [-0.09, 5.831, 12.716], [1.605, 10.099, 13.632], [2.461, 6.145, 13.94], [1.61, 12.578, 14.01], [0.179, 7.882, 14.111], [4.046, 4.059, 14.183], [-0.85, 10.398, 14.675], [2.59, 1.782, 14.801], [1.591, 4.155, 15.438], [2.673, 8.317, 15.446], [-1.439, 12.745, 15.514], [0.12, 2.168, 15.819], [1.735, 10.678, 16.098], [1.07, 6.431, 16.19], [3.34, 0.154, 16.769], [-0.122, 8.727, 16.752], [4.116, 4.538, 16.806], [-0.801, 11.077, 17.324], [3.274, 6.754, 17.539], [2.439, 2.494, 17.3], [0.88, 0.503, 17.944], [2.51, 9.093, 18.071], [1.688, 4.738, 18.09], [1.488, 11.476, 18.803], [0.661, 7.129, 18.831], [-0.23, 2.819, 18.732], [-0.116, 9.461, 19.334], [-0.962, 5.118, 19.498], [3.141, 0.838, 19.359], [-0.948, 11.745, 19.927], [3.245, 7.481, 20.099], [2.362, 3.106, 20.044], [2.146, 9.807, 20.816], [1.406, 5.492, 20.832], [0.445, 1.169, 20.67], [0.584, 7.788, 21.48], [-0.232, 3.503, 21.347], [1.296, 12.12, 21.423], [-0.308, 10.031, 21.972], [-1.016, 5.836, 22.07], [3.058, 1.445, 22.023]]}}, {"contact_face": "(112)", "contact_strains_percent": [4.1, -6.5], "area_angstrom2": 64.5, "formula": "Ga60O90Pt36V22", "electron_barrier_eV": 1.09, "hole_barrier_eV": 3.53, "interface_energy_J_per_m2": 1.7, "rough_electron_barriers_at_the_semiconductors_upper_and_lower_faces_from_the_field_in_its_middle_eV": [0.53, 1.65], "k_mesh": [6, 2, 1], "largest_force_eV_per_angstrom": 0.087, "relaxation_settled": true, "thickest_mixed_layer_angstrom": 0.3, "contact_atoms": 58, "contact_atoms_over_3.6_angstrom_from_the_semiconductors": 35, "structure_from_the_learned_potential": {"lattice_angstrom": [[4.984, 0.0, 0.0], [-2.492, 12.95, 0.0], [-0.32, -5.247, 36.609]], "species": ["Pt", "Pt", "Pt", "V", "V", "V", "Pt", "Pt", "Pt", "Pt", "Pt", "Pt", "V", "V", "Ga", "V", "Ga", "O", "O", "Ga", "O", "O", "O", "O", "O", "O", "O", "Ga", "Ga", "Ga", "Ga", "Ga", "Ga", "O", "O", "O", "O", "O", "O", "O", "O", "O", "Ga", "Ga", "Ga", "Ga", "Ga", "Ga", "O", "O", "O", "O", "O", "O", "O", "O", "O", "Ga", "Ga", "Ga", "Ga", "Ga", "Ga", "O", "O", "O", "O", "O", "O", "O", "O", "O", "Ga", "Ga", "Ga", "Ga", "Ga", "Ga", "O", "O", "O", "O", "O", "O", "O", "O", "O", "Ga", "Ga", "Ga", "Ga", "Ga", "Ga", "O", "O", "O", "O", "O", "O", "O", "O", "O", "Ga", "Ga", "Ga", "Ga", "Ga", "Ga", "O", "O", "O", "O", "O", "O", "O", "O", "O", "Ga", "Ga", "Ga", "Ga", "Ga", "Ga", "O", "O", "O", "O", "O", "O", "O", "O", "O", "Ga", "Ga", "Ga", "Ga", "Ga", "Ga", "O", "O", "O", "O", "O", "O", "O", "O", "O", "Ga", "Ga", "Ga", "Ga", "Ga", "Ga", "O", "O", "O", "O", "O", "O", "O", "Ga", "O", "O", "Ga", "V", "V", "Ga", "V", "V", "Pt", "Pt", "Pt", "Pt", "Pt", "Pt", "V", "V", "V", "Pt", "Pt", "Pt", "Pt", "Pt", "Pt", "V", "V", "V", "Pt", "Pt", "Pt", "Pt", "Pt", "Pt", "V", "V", "V", "Pt", "Pt", "Pt", "Pt", "Pt", "Pt", "V", "V", "V", "Pt", "Pt", "Pt"], "cartesian_positions_angstrom": [[1.306, 9.78, -13.775], [0.522, 5.458, -13.816], [4.664, 1.19, -13.834], [1.357, 3.183, -13.353], [-2.007, 11.769, -13.164], [2.056, 7.438, -13.005], [-1.363, 9.472, -12.335], [1.983, 0.905, -12.362], [2.508, 5.153, -11.946], [4.106, 3.031, -11.955], [0.56, 11.442, -11.854], [-0.401, 6.984, -11.826], [1.104, 9.01, -11.243], [4.314, 0.638, -11.223], [1.612, 2.741, -10.752], [0.001, 4.926, -10.543], [2.583, 6.915, -9.952], [1.485, 8.509, -9.546], [4.266, 0.933, -9.571], [0.037, 11.438, -9.492], [1.447, 5.599, -9.129], [-0.842, 4.502, -9.077], [1.938, 2.7, -8.977], [-0.946, 9.979, -8.884], [-0.923, 7.08, -8.846], [1.741, 0.02, -8.834], [1.751, 11.283, -8.776], [-0.027, 8.572, -8.121], [2.517, 12.854, -8.082], [2.44, 4.266, -8.091], [-0.057, 5.766, -7.636], [2.398, 1.384, -7.623], [2.58, 10.111, -7.538], [0.789, 7.294, -6.836], [3.232, 2.949, -6.784], [0.917, 4.317, -6.791], [0.702, 1.326, -6.769], [3.486, 0.038, -6.749], [0.805, 9.872, -6.719], [3.211, 5.571, -6.744], [-1.547, 8.622, -6.699], [-1.698, 11.628, -6.624], [2.48, 7.175, -5.907], [0.057, 11.501, -5.894], [-0.036, 2.879, -5.923], [2.482, 4.306, -5.293], [-0.0, 8.642, -5.288], [5.009, 0.016, -5.277], [-0.761, 4.186, -4.503], [1.726, 5.881, -4.508], [-0.969, 7.177, -4.518], [1.735, 8.485, -4.481], [-0.745, 10.199, -4.471], [1.516, 11.515, -4.495], [-0.737, 12.833, -4.483], [4.23, 1.576, -4.486], [1.508, 2.874, -4.513], [0.0, 5.755, -3.657], [2.492, 10.072, -3.657], [2.492, 1.439, -3.657], [2.492, 7.194, -3.064], [0.0, 11.511, -3.064], [0.0, 2.878, -3.064], [3.249, 8.761, -2.24], [0.757, 7.066, -2.24], [3.471, 5.755, -2.24], [3.249, 0.128, -2.24], [-1.736, 11.382, -2.24], [0.979, 10.072, -2.24], [0.757, 4.445, -2.24], [3.249, 2.75, -2.24], [0.979, 1.439, -2.24], [0.0, 8.633, -1.417], [0.0, 0.0, -1.417], [2.492, 4.316, -1.417], [0.0, 5.755, -0.823], [2.492, 10.072, -0.823], [2.492, 1.439, -0.823], [1.736, 5.627, 0.0], [-0.757, 7.322, 0.0], [1.513, 8.633, 0.0], [-0.757, 9.944, 0.0], [1.736, 11.639, 0.0], [-0.979, 12.95, 0.0], [4.228, 1.311, 0.0], [1.736, 3.006, 0.0], [4.005, 4.316, 0.0], [2.492, 7.194, 0.823], [0.0, 11.511, 0.823], [0.0, 2.878, 0.823], [0.0, 8.633, 1.417], [2.492, 12.95, 1.417], [2.492, 4.316, 1.417], [0.757, 10.2, 2.24], [3.249, 8.505, 2.24], [0.979, 7.194, 2.24], [0.757, 1.567, 2.24], [0.757, 12.821, 2.24], [-1.513, 11.511, 2.24], [3.249, 5.884, 2.24], [0.757, 4.188, 2.24], [3.471, 2.878, 2.24], [2.492, 10.072, 3.064], [2.492, 1.439, 3.064], [0.0, 5.755, 3.064], [2.492, 7.194, 3.657], [0.0, 11.511, 3.657], [0.0, 2.878, 3.657], [-0.766, 7.062, 4.498], [1.742, 8.76, 4.505], [-0.982, 10.075, 4.502], [1.73, 11.389, 4.512], [1.742, 0.129, 4.512], [4.01, 1.448, 4.517], [1.732, 2.751, 4.519], [-0.753, 4.439, 4.51], [1.515, 5.757, 4.511], [-0.001, 8.627, 5.267], [2.498, 12.96, 5.307], [2.494, 4.317, 5.317], [2.487, 10.085, 5.883], [2.494, 1.458, 5.905], [-0.002, 5.732, 5.89], [0.744, 9.945, 6.725], [3.257, 5.616, 6.745], [0.731, 7.302, 6.733], [-1.738, 11.647, 6.754], [-1.524, 8.634, 6.75], [3.253, 3.016, 6.778], [3.466, 0.032, 6.774], [0.768, 1.32, 6.78], [0.983, 4.321, 6.788], [2.471, 7.16, 7.495], [0.002, 11.525, 7.509], [0.008, 2.89, 7.585], [-0.038, 8.62, 8.082], [0.001, 0.063, 8.163], [2.514, 4.294, 8.185], [1.71, 8.508, 8.865], [1.53, 11.528, 8.926], [4.238, 1.636, 9.021], [1.797, 5.875, 9.016], [-0.749, 10.255, 8.997], [-0.988, 7.188, 9.028], [-0.759, 4.254, 9.06], [1.544, 2.883, 9.084], [-0.816, 12.843, 9.108], [2.439, 10.054, 9.592], [0.096, 5.795, 9.862], [2.519, 1.434, 9.943], [2.484, 7.277, 10.31], [0.005, 2.942, 10.413], [0.012, 11.564, 10.375], [0.768, 7.186, 11.037], [3.22, 8.969, 11.037], [3.399, 0.07, 11.065], [1.044, 10.157, 11.165], [0.533, 4.535, 11.26], [3.285, 2.672, 11.353], [0.981, 1.604, 11.449], [-0.004, 8.652, 11.75], [-1.547, 11.56, 11.823], [3.262, 6.478, 11.868], [4.801, 0.323, 12.256], [2.449, 9.875, 12.683], [2.378, 2.414, 12.862], [0.85, 4.689, 13.048], [3.175, 6.814, 13.541], [-0.897, 11.434, 13.624], [-0.39, 8.958, 14.074], [3.108, 0.528, 14.138], [3.298, 4.344, 14.175], [0.146, 2.422, 14.329], [1.487, 10.978, 14.593], [0.569, 6.518, 14.673], [0.564, 0.049, 15.372], [2.182, 8.597, 15.431], [1.264, 4.275, 15.703], [2.949, 6.254, 16.099], [-1.182, 10.609, 16.058], [2.115, 1.984, 16.151], [-0.151, 8.222, 16.751], [0.689, 12.558, 16.787], [3.952, 3.884, 16.887], [1.488, 10.236, 17.375], [-0.194, 1.608, 17.432], [0.602, 5.95, 17.539], [2.262, 7.93, 18.05], [-1.897, 12.266, 18.027], [1.373, 3.597, 18.179], [-0.861, 9.892, 18.764], [2.433, 1.242, 18.856], [3.231, 5.566, 18.876], [0.778, 11.873, 19.374], [4.009, 3.267, 19.544], [-0.092, 7.568, 19.427], [1.544, 9.567, 20.023], [4.834, 0.953, 20.069], [0.655, 5.256, 20.137], [-1.595, 11.54, 20.749], [1.69, 2.877, 20.888], [2.538, 7.208, 20.843], [2.473, 0.579, 21.456], [3.316, 4.899, 21.54], [-0.798, 9.201, 21.374], [0.82, 11.274, 21.999], [4.082, 2.572, 22.137], [-0.027, 6.944, 22.114]]}, "structure_relaxed_in_r2scan": {"lattice_angstrom": [[4.984, 0.0, 0.0], [-2.492, 12.95, 0.0], [-0.21, -5.272, 36.522]], "species": ["Pt", "Pt", "Pt", "V", "V", "V", "Pt", "Pt", "Pt", "Pt", "Pt", "Pt", "V", "V", "Ga", "V", "Ga", "O", "O", "Ga", "O", "O", "O", "O", "O", "O", "O", "Ga", "Ga", "Ga", "Ga", "Ga", "Ga", "O", "O", "O", "O", "O", "O", "O", "O", "O", "Ga", "Ga", "Ga", "Ga", "Ga", "Ga", "O", "O", "O", "O", "O", "O", "O", "O", "O", "Ga", "Ga", "Ga", "Ga", "Ga", "Ga", "O", "O", "O", "O", "O", "O", "O", "O", "O", "Ga", "Ga", "Ga", "Ga", "Ga", "Ga", "O", "O", "O", "O", "O", "O", "O", "O", "O", "Ga", "Ga", "Ga", "Ga", "Ga", "Ga", "O", "O", "O", "O", "O", "O", "O", "O", "O", "Ga", "Ga", "Ga", "Ga", "Ga", "Ga", "O", "O", "O", "O", "O", "O", "O", "O", "O", "Ga", "Ga", "Ga", "Ga", "Ga", "Ga", "O", "O", "O", "O", "O", "O", "O", "O", "O", "Ga", "Ga", "Ga", "Ga", "Ga", "Ga", "O", "O", "O", "O", "O", "O", "O", "O", "O", "Ga", "Ga", "Ga", "Ga", "Ga", "Ga", "O", "O", "O", "O", "O", "O", "O", "Ga", "O", "O", "Ga", "V", "V", "Ga", "V", "V", "Pt", "Pt", "Pt", "Pt", "Pt", "Pt", "V", "V", "V", "Pt", "Pt", "Pt", "Pt", "Pt", "Pt", "V", "V", "V", "Pt", "Pt", "Pt", "Pt", "Pt", "Pt", "V", "V", "V", "Pt", "Pt", "Pt", "Pt", "Pt", "Pt", "V", "V", "V", "Pt", "Pt", "Pt"], "cartesian_positions_angstrom": [[1.286, 9.789, -13.75], [0.512, 5.461, -13.762], [4.632, 1.194, -13.809], [1.297, 3.178, -13.317], [-2.035, 11.79, -13.121], [2.042, 7.442, -12.984], [-1.348, 9.497, -12.336], [1.975, 0.899, -12.335], [2.46, 5.158, -11.886], [4.053, 3.046, -11.919], [0.563, 11.473, -11.864], [-0.447, 7.003, -11.814], [1.118, 9.032, -11.246], [4.343, 0.674, -11.204], [1.605, 2.724, -10.727], [-0.025, 4.938, -10.534], [2.569, 6.905, -9.934], [1.461, 8.502, -9.541], [4.26, 0.945, -9.533], [0.041, 11.446, -9.5], [1.426, 5.607, -9.072], [-0.842, 4.495, -9.038], [1.893, 2.71, -8.942], [-0.942, 9.999, -8.846], [-0.938, 7.079, -8.814], [1.745, 0.011, -8.802], [1.744, 11.284, -8.75], [-0.026, 8.568, -8.133], [2.513, 12.858, -8.081], [2.448, 4.271, -8.088], [-0.049, 5.76, -7.639], [2.398, 1.386, -7.628], [2.584, 10.118, -7.532], [0.78, 7.301, -6.806], [3.229, 2.947, -6.762], [0.93, 4.322, -6.746], [0.709, 1.321, -6.742], [3.49, 0.046, -6.722], [0.808, 9.874, -6.694], [3.218, 5.57, -6.718], [-1.547, 8.629, -6.68], [-1.702, 11.629, -6.597], [2.484, 7.175, -5.91], [0.061, 11.501, -5.903], [-0.034, 2.88, -5.927], [2.479, 4.307, -5.296], [0.002, 8.64, -5.298], [5.01, 0.017, -5.277], [-0.766, 4.183, -4.48], [1.731, 5.882, -4.484], [-0.969, 7.182, -4.496], [1.732, 8.485, -4.46], [-0.742, 10.194, -4.452], [1.512, 11.519, -4.475], [-0.739, 12.833, -4.462], [4.233, 1.576, -4.466], [1.509, 2.878, -4.487], [0.0, 5.755, -3.657], [2.492, 10.072, -3.657], [2.492, 1.439, -3.657], [2.492, 7.194, -3.064], [0.0, 11.511, -3.064], [0.0, 2.878, -3.064], [3.249, 8.761, -2.24], [0.757, 7.066, -2.24], [3.471, 5.755, -2.24], [3.249, 0.128, -2.24], [-1.736, 11.382, -2.24], [0.979, 10.072, -2.24], [0.757, 4.445, -2.24], [3.249, 2.75, -2.24], [0.979, 1.439, -2.24], [0.0, 8.633, -1.417], [0.0, 0.0, -1.417], [2.492, 4.316, -1.417], [0.0, 5.755, -0.823], [2.492, 10.072, -0.823], [2.492, 1.439, -0.823], [1.736, 5.627, 0.0], [-0.757, 7.322, 0.0], [1.513, 8.633, 0.0], [-0.757, 9.944, 0.0], [1.736, 11.639, 0.0], [-0.979, 12.95, 0.0], [4.228, 1.311, 0.0], [1.736, 3.006, 0.0], [4.005, 4.316, 0.0], [2.492, 7.194, 0.823], [0.0, 11.511, 0.823], [0.0, 2.878, 0.823], [0.0, 8.633, 1.417], [2.492, 12.95, 1.417], [2.492, 4.316, 1.417], [0.757, 10.2, 2.24], [3.249, 8.505, 2.24], [0.979, 7.194, 2.24], [0.757, 1.567, 2.24], [0.757, 12.821, 2.24], [-1.513, 11.511, 2.24], [3.249, 5.884, 2.24], [0.757, 4.188, 2.24], [3.471, 2.878, 2.24], [2.492, 10.072, 3.064], [2.492, 1.439, 3.064], [0.0, 5.755, 3.064], [2.492, 7.194, 3.657], [0.0, 11.511, 3.657], [0.0, 2.878, 3.657], [-0.763, 7.066, 4.476], [1.736, 8.761, 4.485], [-0.987, 10.073, 4.479], [1.732, 11.391, 4.493], [1.74, 0.132, 4.492], [4.009, 1.444, 4.498], [1.734, 2.75, 4.499], [-0.758, 4.442, 4.487], [1.511, 5.754, 4.488], [-0.005, 8.631, 5.277], [2.498, 12.959, 5.32], [2.491, 4.316, 5.321], [2.481, 10.088, 5.889], [2.494, 1.456, 5.911], [-0.004, 5.732, 5.888], [0.733, 9.951, 6.704], [3.249, 5.615, 6.712], [0.73, 7.306, 6.704], [-1.739, 11.649, 6.725], [-1.525, 8.632, 6.721], [3.256, 3.022, 6.746], [3.46, 0.024, 6.751], [0.762, 1.316, 6.753], [0.976, 4.315, 6.752], [2.469, 7.159, 7.491], [-0.009, 11.528, 7.529], [0.008, 2.887, 7.59], [-0.048, 8.623, 8.089], [-0.008, 0.063, 8.178], [2.506, 4.289, 8.186], [1.71, 8.515, 8.822], [1.528, 11.517, 8.897], [4.225, 1.634, 8.99], [1.781, 5.878, 8.971], [-0.763, 10.248, 8.969], [-1.01, 7.181, 8.979], [-0.762, 4.258, 9.025], [1.527, 2.875, 9.023], [-0.805, 12.833, 9.07], [2.424, 10.047, 9.602], [0.087, 5.793, 9.848], [2.507, 1.442, 9.961], [2.473, 7.27, 10.295], [-0.001, 2.944, 10.412], [0.001, 11.568, 10.392], [0.739, 7.2, 10.97], [3.204, 8.953, 11.008], [3.419, 0.072, 11.036], [1.027, 10.144, 11.132], [0.583, 4.539, 11.206], [3.293, 2.687, 11.311], [1.009, 1.594, 11.361], [-0.042, 8.628, 11.752], [-1.521, 11.554, 11.8], [3.233, 6.448, 11.818], [4.827, 0.35, 12.236], [2.422, 9.892, 12.673], [2.445, 2.444, 12.884], [0.92, 4.709, 13.001], [3.139, 6.785, 13.511], [-0.908, 11.42, 13.608], [-0.398, 8.929, 14.067], [3.167, 0.523, 14.134], [3.443, 4.353, 14.144], [0.226, 2.382, 14.236], [1.474, 10.941, 14.594], [0.558, 6.498, 14.644], [0.55, 0.038, 15.322], [2.197, 8.575, 15.392], [1.349, 4.255, 15.637], [2.961, 6.247, 16.073], [-1.17, 10.611, 16.031], [2.09, 1.954, 16.129], [-0.129, 8.21, 16.723], [0.725, 12.542, 16.782], [3.984, 3.858, 16.83], [1.521, 10.217, 17.333], [-0.171, 1.612, 17.438], [0.618, 5.931, 17.455], [2.28, 7.911, 18.007], [-1.863, 12.254, 17.992], [1.417, 3.604, 18.11], [-0.82, 9.884, 18.729], [2.469, 1.244, 18.833], [3.295, 5.554, 18.834], [0.823, 11.877, 19.35], [4.071, 3.251, 19.484], [-0.047, 7.569, 19.387], [1.592, 9.554, 19.968], [4.891, 0.926, 20.021], [0.72, 5.249, 20.068], [-1.526, 11.528, 20.718], [1.76, 2.882, 20.834], [2.619, 7.199, 20.793], [2.522, 0.576, 21.438], [3.382, 4.891, 21.492], [-0.745, 9.202, 21.359], [0.895, 11.268, 21.952], [4.179, 2.556, 22.055], [0.052, 6.934, 22.04]]}}, {"contact_face": "(013)", "contact_strains_percent": [5.8, 5.8], "area_angstrom2": 64.5, "formula": "Ga66O99Pt41V23", "electron_barrier_eV": 0.76, "hole_barrier_eV": 3.86, "interface_energy_J_per_m2": 1.93, "rough_electron_barriers_at_the_semiconductors_upper_and_lower_faces_from_the_field_in_its_middle_eV": [0.87, 0.65], "k_mesh": [4, 4, 1], "largest_force_eV_per_angstrom": 0.067, "relaxation_settled": true, "thickest_mixed_layer_angstrom": 2.0, "contact_atoms": 64, "contact_atoms_over_3.6_angstrom_from_the_semiconductors": 42, "structure_from_the_learned_potential": {"lattice_angstrom": [[0.0, 8.633, 0.0], [-7.476, -4.317, 0.0], [2.929, 0.727, 40.656]], "species": ["V", "V", "Pt", "Pt", "V", "Pt", "Pt", "Pt", "Pt", "Pt", "Ga", "Pt", "Pt", "Pt", "V", "V", "Pt", "V", "Ga", "V", "Ga", "O", "O", "O", "O", "O", "O", "O", "O", "O", "Ga", "Ga", "Ga", "Ga", "Ga", "Ga", "O", "O", "O", "O", "O", "O", "O", "O", "O", "Ga", "Ga", "Ga", "Ga", "Ga", "Ga", "O", "O", "O", "O", "O", "O", "O", "O", "O", "Ga", "Ga", "Ga", "Ga", "Ga", "Ga", "O", "O", "O", "O", "O", "O", "O", "O", "O", "Ga", "Ga", "Ga", "Ga", "Ga", "Ga", "O", "O", "O", "O", "O", "O", "O", "O", "O", "Ga", "Ga", "Ga", "Ga", "Ga", "Ga", "O", "O", "O", "O", "O", "O", "O", "O", "O", "Ga", "Ga", "Ga", "Ga", "Ga", "Ga", "O", "O", "O", "O", "O", "O", "O", "O", "O", "Ga", "Ga", "Ga", "Ga", "Ga", "Ga", "O", "O", "O", "O", "O", "O", "O", "O", "O", "Ga", "Ga", "Ga", "Ga", "Ga", "Ga", "O", "O", "O", "O", "O", "O", "O", "O", "O", "Ga", "Ga", "Ga", "Ga", "Ga", "Ga", "O", "O", "O", "O", "O", "O", "O", "O", "O", "Ga", "Ga", "Ga", "Ga", "Ga", "Ga", "O", "O", "O", "O", "O", "O", "O", "O", "O", "Ga", "Ga", "Ga", "V", "V", "V", "Pt", "Pt", "Pt", "Pt", "Pt", "Pt", "V", "Pt", "Pt", "Pt", "V", "V", "Pt", "V", "Pt", "Pt", "Pt", "Pt", "Pt", "V", "V", "V", "Pt", "Pt", "Pt", "Pt", "Pt", "Pt", "V", "V", "V", "Pt", "Pt", "Pt", "Pt", "Pt", "Pt", "V", "V", "V", "Pt", "Pt", "Pt"], "cartesian_positions_angstrom": [[-0.356, 6.113, -16.021], [-4.94, 3.233, -15.946], [-2.604, 1.756, -15.954], [-0.072, 3.19, -15.955], [-2.62, 4.63, -15.881], [-5.126, 0.379, -15.815], [-5.148, -2.553, -15.803], [-2.638, -1.063, -15.776], [-0.149, 0.341, -15.755], [-6.598, 2.743, -14.005], [-6.895, 0.18, -13.822], [-4.248, 4.478, -13.797], [-1.761, 5.948, -13.783], [-1.572, 3.015, -13.712], [-6.637, -2.603, -13.681], [-1.804, 0.295, -13.692], [-4.01, 1.648, -13.628], [-4.302, -1.299, -13.674], [-7.328, 4.13, -12.035], [-5.122, 0.128, -11.859], [-2.486, 4.418, -11.806], [-1.709, 0.131, -11.753], [-4.25, -1.414, -11.652], [-6.59, -2.799, -11.664], [-4.143, 1.545, -11.295], [-6.779, 0.005, -11.228], [-4.214, 4.295, -11.145], [-1.733, 6.0, -11.077], [-1.565, 2.929, -11.116], [-6.529, 2.863, -11.043], [-5.074, -2.847, -10.441], [-2.429, 1.397, -10.432], [-0.018, 5.816, -10.236], [-0.085, 2.947, -9.898], [-4.96, 2.931, -9.888], [-2.462, 7.078, -9.692], [-3.255, 0.045, -9.193], [-5.785, -1.523, -9.182], [-0.939, 1.395, -9.102], [-3.518, 5.743, -8.968], [-5.761, 4.49, -8.998], [-3.254, 2.707, -8.972], [-0.764, 4.466, -8.937], [-5.916, 1.456, -8.969], [-0.764, 7.099, -8.894], [-4.988, -0.008, -8.177], [-2.505, 4.29, -8.115], [-7.464, -4.285, -8.122], [-4.982, 5.718, -7.554], [-2.496, 1.466, -7.548], [-7.467, 1.441, -7.467], [-4.233, -1.312, -6.823], [-1.537, 0.018, -6.779], [-6.72, -2.986, -6.768], [-4.221, 1.285, -6.771], [-4.002, 4.294, -6.744], [-1.718, 3.003, -6.755], [-6.487, -0.023, -6.755], [-1.75, 5.633, -6.728], [-6.711, 3.022, -6.721], [0.003, 2.873, -5.89], [-2.504, -1.423, -5.904], [-4.974, 2.861, -5.894], [-4.99, -0.004, -5.311], [-7.467, -4.323, -5.282], [-2.493, 4.328, -5.283], [-3.251, -0.127, -4.521], [-0.759, 1.564, -4.51], [-3.465, 2.87, -4.511], [-5.729, 4.191, -4.502], [-3.262, 5.896, -4.511], [-5.958, -1.446, -4.513], [-0.751, 4.19, -4.506], [-5.744, 1.565, -4.512], [-0.982, 7.191, -4.51], [-2.492, 1.439, -3.657], [-4.984, -2.878, -3.657], [0.0, 5.755, -3.657], [0.0, 2.878, -3.064], [-2.492, -1.439, -3.064], [-4.984, 2.878, -3.064], [-6.72, 0.128, -2.24], [-1.736, 2.75, -2.24], [-6.498, -2.878, -2.24], [-1.736, 0.128, -2.24], [-4.228, -1.567, -2.24], [-1.513, 5.755, -2.24], [-4.228, 4.445, -2.24], [-6.72, 2.75, -2.24], [-4.005, 1.439, -2.24], [-4.984, 0.0, -1.417], [-7.476, -4.316, -1.417], [-2.492, 4.316, -1.417], [-2.492, 1.439, -0.823], [-4.984, 5.755, -0.823], [-7.476, 1.439, -0.823], [-0.757, 1.311, 0.0], [-5.741, -1.311, 0.0], [-0.979, 4.316, 0.0], [-3.249, 5.627, 0.0], [-0.757, 7.322, 0.0], [-3.471, 0.0, 0.0], [-5.741, 1.311, 0.0], [-3.249, 3.006, 0.0], [-5.963, 4.316, 0.0], [0.0, 2.878, 0.823], [-2.492, -1.439, 0.823], [-4.984, 2.878, 0.823], [-4.984, 0.0, 1.417], [-7.476, -4.316, 1.417], [-2.492, 4.316, 1.417], [-4.228, 1.567, 2.24], [-6.72, -0.128, 2.24], [-4.005, -1.439, 2.24], [-6.72, -2.75, 2.24], [-1.736, -0.128, 2.24], [-6.498, 2.878, 2.24], [-1.736, 5.884, 2.24], [-4.228, 4.188, 2.24], [-1.513, 2.878, 2.24], [-2.492, 1.439, 3.064], [-4.984, -2.878, 3.064], [0.0, 5.755, 3.064], [0.0, 2.878, 3.657], [-2.492, -1.439, 3.657], [-4.984, 2.878, 3.657], [-5.749, -1.574, 4.502], [-3.242, 0.131, 4.506], [-5.955, 1.435, 4.501], [-0.765, 7.06, 4.495], [-5.74, 4.444, 4.505], [-0.975, 1.448, 4.513], [-3.244, 2.754, 4.516], [-0.75, 4.437, 4.504], [-3.472, 5.763, 4.503], [-4.98, -0.01, 5.29], [-7.484, -4.324, 5.291], [-2.488, 4.331, 5.306], [-2.488, 1.462, 5.903], [-4.992, -2.885, 5.888], [0.011, 5.742, 5.892], [-6.736, 3.005, 6.712], [-1.71, 5.594, 6.743], [-3.989, 4.31, 6.738], [-4.242, -1.309, 6.728], [-1.518, 0.02, 6.74], [-4.226, 1.332, 6.759], [-6.501, 0.005, 6.771], [-6.715, -2.995, 6.784], [-1.706, 3.006, 6.808], [-2.49, 7.177, 7.476], [-5.01, 2.896, 7.496], [-7.451, -1.432, 7.617], [-4.986, 0.032, 8.127], [-0.032, 0.03, 8.129], [-2.442, 4.267, 8.169], [-3.231, 5.868, 8.885], [-5.73, 4.151, 8.896], [-0.968, 7.194, 8.91], [-5.97, -1.396, 9.019], [-3.269, -0.133, 8.965], [-0.758, 1.603, 9.095], [-5.749, 1.527, 9.052], [-3.387, 2.854, 9.086], [-0.711, 4.196, 9.196], [-4.982, 5.734, 9.596], [-0.017, 5.87, 9.893], [-2.499, 1.348, 9.909], [-2.473, 7.168, 10.27], [-4.955, 2.852, 10.355], [-7.424, -1.422, 10.527], [-4.23, -1.601, 11.06], [-4.169, 4.486, 11.062], [-6.44, -2.982, 11.117], [-1.526, 5.809, 11.159], [-1.728, 0.047, 11.124], [-6.641, 2.752, 11.183], [-3.957, 1.534, 11.303], [-1.438, 2.866, 11.824], [-6.577, -0.17, 11.891], [-4.677, -0.005, 11.997], [-2.454, 4.453, 11.96], [-0.062, 8.528, 11.951], [-4.924, 5.738, 12.42], [-6.697, -0.214, 13.84], [-1.415, 2.76, 13.828], [-1.628, 0.015, 13.997], [-6.456, 2.808, 14.029], [-6.681, -2.96, 14.018], [-4.051, -1.285, 14.045], [-3.906, 4.172, 14.05], [-1.561, 5.794, 14.127], [-3.932, 1.45, 14.211], [-5.672, 1.183, 16.051], [-0.635, 4.088, 16.039], [-3.074, 2.736, 16.172], [-0.513, 7.095, 16.164], [-5.629, 4.077, 16.194], [-5.644, -1.68, 16.227], [-3.182, 5.536, 16.208], [-0.685, 1.242, 16.303], [-3.17, -0.065, 16.318], [-7.228, 4.044, 18.318], [-2.24, 6.922, 18.254], [-4.74, 5.498, 18.308], [-4.797, -0.276, 18.32], [-7.278, -1.66, 18.31], [-2.244, 1.227, 18.392], [-2.266, 4.122, 18.393], [-4.779, 2.643, 18.347], [-7.254, 1.191, 18.326], [-1.413, 2.566, 20.444], [-3.887, 1.13, 20.414], [-6.378, -0.318, 20.403], [-6.41, 2.572, 20.462], [-1.361, 5.504, 20.478], [-3.931, 4.006, 20.475], [-3.896, -1.7, 20.542], [-6.408, -3.134, 20.542], [-1.412, -0.286, 20.522], [-3.023, 5.372, 22.586], [-5.531, 3.978, 22.59], [-0.54, 6.852, 22.616], [-0.596, 1.09, 22.638], [-2.973, -0.307, 22.651], [-5.533, -1.812, 22.607], [-5.546, 1.086, 22.629], [-0.528, 3.999, 22.626], [-3.066, 2.548, 22.699]]}, "structure_relaxed_in_r2scan": {"lattice_angstrom": [[0.0, 8.633, 0.0], [-7.476, -4.317, 0.0], [3.024, 0.724, 40.675]], "species": ["V", "V", "Pt", "Pt", "V", "Pt", "Pt", "Pt", "Pt", "Pt", "Ga", "Pt", "Pt", "Pt", "V", "V", "Pt", "V", "Ga", "V", "Ga", "O", "O", "O", "O", "O", "O", "O", "O", "O", "Ga", "Ga", "Ga", "Ga", "Ga", "Ga", "O", "O", "O", "O", "O", "O", "O", "O", "O", "Ga", "Ga", "Ga", "Ga", "Ga", "Ga", "O", "O", "O", "O", "O", "O", "O", "O", "O", "Ga", "Ga", "Ga", "Ga", "Ga", "Ga", "O", "O", "O", "O", "O", "O", "O", "O", "O", "Ga", "Ga", "Ga", "Ga", "Ga", "Ga", "O", "O", "O", "O", "O", "O", "O", "O", "O", "Ga", "Ga", "Ga", "Ga", "Ga", "Ga", "O", "O", "O", "O", "O", "O", "O", "O", "O", "Ga", "Ga", "Ga", "Ga", "Ga", "Ga", "O", "O", "O", "O", "O", "O", "O", "O", "O", "Ga", "Ga", "Ga", "Ga", "Ga", "Ga", "O", "O", "O", "O", "O", "O", "O", "O", "O", "Ga", "Ga", "Ga", "Ga", "Ga", "Ga", "O", "O", "O", "O", "O", "O", "O", "O", "O", "Ga", "Ga", "Ga", "Ga", "Ga", "Ga", "O", "O", "O", "O", "O", "O", "O", "O", "O", "Ga", "Ga", "Ga", "Ga", "Ga", "Ga", "O", "O", "O", "O", "O", "O", "O", "O", "O", "Ga", "Ga", "Ga", "V", "V", "V", "Pt", "Pt", "Pt", "Pt", "Pt", "Pt", "V", "Pt", "Pt", "Pt", "V", "V", "Pt", "V", "Pt", "Pt", "Pt", "Pt", "Pt", "V", "V", "V", "Pt", "Pt", "Pt", "Pt", "Pt", "Pt", "V", "V", "V", "Pt", "Pt", "Pt", "Pt", "Pt", "Pt", "V", "V", "V", "Pt", "Pt", "Pt"], "cartesian_positions_angstrom": [[-0.408, 6.123, -16.064], [-4.97, 3.197, -15.985], [-2.68, 1.721, -16.058], [-0.067, 3.17, -15.958], [-2.728, 4.641, -15.909], [-5.159, 0.373, -15.83], [-5.133, -2.543, -15.849], [-2.657, -1.072, -15.83], [-0.237, 0.389, -15.837], [-6.696, 2.808, -14.071], [-6.95, 0.207, -13.861], [-4.347, 4.529, -13.796], [-1.862, 5.92, -13.822], [-1.747, 3.079, -13.795], [-6.761, -2.656, -13.832], [-1.808, 0.427, -13.713], [-4.107, 1.667, -13.698], [-4.294, -1.237, -13.709], [-7.322, 4.202, -12.025], [-5.143, 0.19, -11.873], [-2.518, 4.465, -11.814], [-1.752, 0.218, -11.804], [-4.334, -1.39, -11.728], [-6.7, -2.728, -11.445], [-4.208, 1.562, -11.166], [-6.809, 0.053, -11.224], [-4.244, 4.335, -11.11], [-1.779, 6.044, -11.022], [-1.65, 2.99, -11.057], [-6.594, 2.922, -10.974], [-5.099, -2.816, -10.428], [-2.458, 1.424, -10.44], [-0.049, 5.825, -10.234], [-0.061, 2.912, -10.027], [-4.989, 2.947, -9.891], [-2.467, 7.081, -9.622], [-3.256, 0.048, -9.14], [-5.772, -1.506, -9.143], [-0.978, 1.406, -9.07], [-3.513, 5.742, -8.907], [-5.756, 4.501, -8.938], [-3.294, 2.717, -8.92], [-0.741, 4.451, -8.923], [-5.944, 1.476, -8.913], [-0.778, 7.099, -8.83], [-5.005, -0.001, -8.18], [-2.482, 4.275, -8.141], [-7.469, -4.269, -8.127], [-4.978, 5.716, -7.547], [-2.495, 1.467, -7.57], [-7.46, 1.44, -7.483], [-4.238, -1.313, -6.781], [-1.536, 0.031, -6.742], [-6.72, -2.987, -6.735], [-4.216, 1.282, -6.743], [-3.996, 4.302, -6.702], [-1.727, 3.002, -6.727], [-6.488, -0.015, -6.718], [-1.739, 5.625, -6.698], [-6.717, 3.02, -6.68], [-0.002, 2.877, -5.894], [-2.498, -1.426, -5.906], [-4.972, 2.86, -5.902], [-4.986, -0.006, -5.321], [-7.467, -4.321, -5.292], [-2.496, 4.326, -5.3], [-3.252, -0.132, -4.494], [-0.753, 1.565, -4.483], [-3.468, 2.872, -4.485], [-5.735, 4.191, -4.473], [-3.254, 5.894, -4.484], [-5.96, -1.441, -4.486], [-0.757, 4.186, -4.481], [-5.736, 1.562, -4.486], [-0.983, 7.199, -4.481], [-2.492, 1.439, -3.657], [-4.984, -2.878, -3.657], [0.0, 5.755, -3.657], [0.0, 2.878, -3.064], [-2.492, -1.439, -3.064], [-4.984, 2.878, -3.064], [-6.72, 0.128, -2.24], [-1.736, 2.75, -2.24], [-6.498, -2.878, -2.24], [-1.736, 0.128, -2.24], [-4.228, -1.567, -2.24], [-1.513, 5.755, -2.24], [-4.228, 4.445, -2.24], [-6.72, 2.75, -2.24], [-4.005, 1.439, -2.24], [-4.984, 0.0, -1.417], [-7.476, -4.316, -1.417], [-2.492, 4.316, -1.417], [-2.492, 1.439, -0.823], [-4.984, 5.755, -0.823], [-7.476, 1.439, -0.823], [-0.757, 1.311, 0.0], [-5.741, -1.311, 0.0], [-0.979, 4.316, 0.0], [-3.249, 5.627, 0.0], [-0.757, 7.322, 0.0], [-3.471, 0.0, 0.0], [-5.741, 1.311, 0.0], [-3.249, 3.006, 0.0], [-5.963, 4.316, 0.0], [0.0, 2.878, 0.823], [-2.492, -1.439, 0.823], [-4.984, 2.878, 0.823], [-4.984, 0.0, 1.417], [-7.476, -4.316, 1.417], [-2.492, 4.316, 1.417], [-4.228, 1.567, 2.24], [-6.72, -0.128, 2.24], [-4.005, -1.439, 2.24], [-6.72, -2.75, 2.24], [-1.736, -0.128, 2.24], [-6.498, 2.878, 2.24], [-1.736, 5.884, 2.24], [-4.228, 4.188, 2.24], [-1.513, 2.878, 2.24], [-2.492, 1.439, 3.064], [-4.984, -2.878, 3.064], [0.0, 5.755, 3.064], [0.0, 2.878, 3.657], [-2.492, -1.439, 3.657], [-4.984, 2.878, 3.657], [-5.746, -1.572, 4.478], [-3.247, 0.134, 4.48], [-5.957, 1.43, 4.476], [-0.76, 7.064, 4.474], [-5.744, 4.448, 4.481], [-0.979, 1.445, 4.489], [-3.24, 2.753, 4.491], [-0.755, 4.44, 4.48], [-3.472, 5.756, 4.479], [-4.981, -0.011, 5.298], [-7.482, -4.321, 5.303], [-2.489, 4.329, 5.316], [-2.488, 1.464, 5.908], [-4.995, -2.888, 5.895], [0.012, 5.742, 5.894], [-6.726, 3.005, 6.681], [-1.716, 5.601, 6.714], [-3.995, 4.302, 6.706], [-4.236, -1.309, 6.692], [-1.515, 0.016, 6.712], [-4.231, 1.327, 6.726], [-6.502, -0.004, 6.739], [-6.728, -2.993, 6.751], [-1.709, 3.016, 6.776], [-2.492, 7.182, 7.48], [-5.007, 2.889, 7.508], [-7.458, -1.431, 7.632], [-4.988, 0.028, 8.129], [-0.032, 0.03, 8.142], [-2.442, 4.276, 8.178], [-3.244, 5.872, 8.852], [-5.728, 4.164, 8.864], [-0.968, 7.18, 8.871], [-5.966, -1.398, 8.98], [-3.258, -0.136, 8.917], [-0.765, 1.603, 9.052], [-5.759, 1.541, 8.999], [-3.399, 2.852, 9.031], [-0.708, 4.19, 9.148], [-4.988, 5.738, 9.615], [-0.019, 5.864, 9.893], [-2.504, 1.347, 9.895], [-2.479, 7.165, 10.261], [-4.953, 2.869, 10.346], [-7.435, -1.405, 10.556], [-4.228, -1.592, 11.039], [-4.172, 4.489, 11.055], [-6.436, -2.967, 11.074], [-1.538, 5.785, 11.096], [-1.711, 0.047, 11.064], [-6.645, 2.76, 11.142], [-3.974, 1.507, 11.213], [-1.47, 2.856, 11.804], [-6.591, -0.161, 11.846], [-4.691, 0.01, 12.002], [-2.45, 4.472, 12.006], [-0.078, 8.519, 11.952], [-4.936, 5.773, 12.41], [-6.722, -0.268, 13.865], [-1.408, 2.715, 13.827], [-1.611, -0.064, 14.039], [-6.46, 2.777, 13.984], [-6.71, -3.001, 13.968], [-4.027, -1.244, 14.027], [-3.98, 4.21, 14.045], [-1.614, 5.779, 14.156], [-3.912, 1.513, 14.274], [-5.76, 1.112, 15.982], [-0.64, 4.037, 16.041], [-3.036, 2.808, 16.145], [-0.456, 7.095, 16.149], [-5.719, 4.008, 16.189], [-5.648, -1.763, 16.139], [-3.163, 5.547, 16.239], [-0.635, 1.204, 16.286], [-3.22, 0.055, 16.329], [-7.205, 4.046, 18.332], [-2.227, 6.947, 18.192], [-4.762, 5.511, 18.287], [-4.832, -0.355, 18.283], [-7.259, -1.617, 18.289], [-2.239, 1.275, 18.389], [-2.275, 4.16, 18.394], [-4.773, 2.624, 18.27], [-7.252, 1.208, 18.307], [-1.394, 2.561, 20.431], [-3.886, 1.144, 20.376], [-6.35, -0.29, 20.38], [-6.377, 2.601, 20.434], [-1.325, 5.539, 20.464], [-3.938, 3.98, 20.444], [-3.883, -1.696, 20.538], [-6.408, -3.108, 20.565], [-1.411, -0.306, 20.497], [-2.953, 5.309, 22.553], [-5.472, 3.934, 22.566], [-0.489, 6.882, 22.587], [-0.618, 1.04, 22.622], [-2.907, -0.326, 22.656], [-5.484, -1.746, 22.596], [-5.509, 1.035, 22.643], [-0.483, 4.043, 22.604], [-3.058, 2.492, 22.708]]}}], "notes_on_the_results": {"notes": ["in 2 of its 4 cells the two crystals have mixed, so the interface isn't abrupt: the barrier there is that of the mixed layer found, and not of the contact's own crystal and face, and the interface energy includes the heat of that reaction, as far as this thin cell and short search let it go", "the search could add or remove atoms at the chemical potentials given, as if from a reservoir, and the interface energy includes what that gained; had the two crystals been their only source, with pure elements left over, the same cells would give 2.12 J/m², or less if those elements reacted in turn"]}, "run_times": ["structure search with the learned potential PET-MAD, 4 runs (145 to 229 atoms): 644 to 1,544 s each on 16 vCPUs (AMD EPYC).", "r²SCAN relaxation in our DFT code, 4 runs (145 to 229 atoms): 492 to 1,645 s each on 16 vCPUs (AMD EPYC, Intel Xeon).", "r²SCAN single point in our DFT code (145 atoms): 623 s on 16 vCPUs (AMD EPYC).", "r²SCAN single point in our DFT code, 2 runs (206 to 208 atoms): 238 to 385 s each on 16 vCPUs (AMD EPYC, Intel Xeon).", "r²SCAN single point in our DFT code (229 atoms): 421 s on 60 vCPUs (Intel Xeon)."]}